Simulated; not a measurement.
{"formula": "Rb3Mn2Cl7", "space_group": "I4/mmm", "property": "magnetocrystalline anisotropy and orbital moments", "method": {"name": "r²SCAN with spin–orbit coupling, in the projected form, by second variation", "program": "dft", "known_error": "On insulators with first-row d³ or high-spin d⁵ ions in our tests, it missed the measured anisotropy by up to 0.35 meV per magnetic atom. On eight of those in the DFT code, second variation missed by up to 0.13 meV, which was half of that crystal's measured value, and gave the wrong sign for one with a tiny anisotropy. r²SCAN has no unique form for spins that can tilt. On 60 random magnets with small cells, in the DFT code but with older PAW data and coarser k-meshes, the spin–orbit part in its multicollinear form, which we trust less, differed from the projected form's by a median of 21%, and had the other sign for 6. In the projected form, second variation came within 10% of self-consistent runs for 56 of the 58 of those that had both."}, "notes": ["The anisotropy is for 0 K, and includes the dipolar energy. We haven't tested the orbital moments against measurements.", "An element's sites are numbered as they come in the structure.", "The remaining notes are on the crystal's structure and ground state.", "In our tests on five chlorides and bromides, the gap in r²SCAN with a U was up to 1.5 eV too narrow.", "r²SCAN+U+rVV10 can choose the wrong magnetic order, or give one to a crystal that really has none."], "caution": "The crystal's structure or ground state is in some doubt; see the notes after the results.", "values": {"anisotropy_constant_MJ_per_m3": 0.0071, "anisotropy_energy_meV_per_magnetic_atom": 0.0073, "easy_axis": "c", "hard_axis": "[110]", "direction_is_clear_of_the_known_error": false, "orbital_moments_μB": {"spins along c": {"Mn": 0.005}, "spins along [1 −1 0]": {"Mn": 0.005}}}, "structure": {"cell": {"a": 5.03, "c": 26.048}, "sites": [["Rb", "2a", 0, 0, 0], ["Rb", "4e", 0, 0, 0.1815], ["Mn", "4e", 0, 0, 0.4015], ["Cl", "2b", 0, 0, 0.5], ["Cl", "4e", 0, 0, 0.3057], ["Cl", "8g", 0, 0.5, 0.0947]], "relaxed_in": "r²SCAN+U+rVV10 (U = 1.7 eV on Mn)", "starting_structure": "a calculated one from the Materials Project"}, "ground_state": {"method": "r²SCAN+U+rVV10", "program": "dft", "energy_above_hull_meV_per_atom": 0, "magnetic_order": "antiferromagnetic"}, "notes_on_the_results": {"notes": ["In the calculated order, spins are opposed in all of the Mn–Mn pairs at 5.03 Å and in all at 5.13 Å. The real crystal's pattern can be another.", "Spin–orbit coupling is added to the collinear state by second variation. In r²SCAN the spin moments within atomic spheres are Mn ±4.39, Cl2 ±0.03 μB. This calculation leaves out the U, so its moments and gap differ from the ground state's. Without spin–orbit coupling, and on a rough k-mesh, the gap is about 3.8 eV.", "The easiest direction comes out as c. Spins along [1 −1 0] cost 0.0073 meV per magnetic atom more, and along [110], the hardest, 0.0080. The barrier between the first two is K = 0.0071 MJ/m³. K is less than semilocal functionals usually miss by in an insulator, so which direction is easier isn't settled. The order has less symmetry than the crystal, and this is for the domain whose spins are reversed by the shortest step along [1 −1 1] and kept by that along [111].", "In meV per magnetic atom, the energy along [1 −1 0] less that along c is made of −0.0045 from spin–orbit coupling in second variation and +0.0118 from the dipolar fields between the atoms (without a sample's shape). Half the change in each element's spin–orbit energy is Rb +0.0006, Mn +0.0000, Cl −0.0050. That splits what two elements cause together equally between them, and would add up to the first part if second order were exact.", "Orbital moments are means over a site's atoms, projected on orthogonalised (Löwdin) atomic orbitals, in second variation, and positive where parallel to the atom's spin.", "The dipolar part is summed over the spin density of the run without spin–orbit coupling. It leaves out each atom's field on itself, taking an atom to be all the points that lie nearest to it. With touching spheres as the atoms, it would be +0.0121 meV per magnetic atom, in place of +0.0118.", "In its projected form, r²SCAN sees the spin density only along the direction that is being tested, so a tilt of the spins away from that direction has no exchange field.", "The finest k-mesh has 160 points, with a smearing of 0.05 eV. The directions are compared by their free energies at that smearing. The PAW data and the cutoff, of 528 eV, are the defaults of the DFT code.", "The remaining notes are on the crystal's structure and ground state.", "Learned potentials relaxed some other structures of this formula and put them higher, and DFT didn't calculate them, so one may still be lower."]}, "run_times": {"this_property": ["r²SCAN single point (24 atoms, 20 k-points, spin-polarised): 13 s on 8 vCPUs (Intel Xeon).", "NumPy and SciPy, dipolar sum over the spin density: 13 s on 8 vCPUs (Intel Xeon).", "r²SCAN single point with force-theorem magnetic anisotropy, continued from the converged state, 2 runs (24 atoms, 20 k-points, spin-polarised): 47 s and 2.0 min (160-point k-mesh for the non-self-consistent bands) on 8 vCPUs (Intel Xeon).", "Together these used 26 vCPU-minutes."]}}